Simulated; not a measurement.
{"material": "amorphous Ta₆₄Hf₃₆ oxide", "family": "amorphous high-κ oxides", "design": {"base": "Hf", "second": "Ta", "second_percent": 64, "third": null, "third_percent": 0, "fourth": null, "fourth_percent": 0, "nitrogen": 0}, "nominal_atomic_percent": {"Hf": 10.84, "O": 69.88, "Ta": 19.28}, "method": "The learned potential PET-MAD-S 1.6 cooled 6 melts of about 102 atoms (starting temperature 4400 to 4500 K) at 96 to 99 K/ps, with its pressure corrected to DFT's, to 45% of their starting temperature, and then to 300 K in a few ps. r²SCAN+rVV10 then relaxed each glass's atoms and volume at 0 K. Springs kept the hot anions from pairing. So fast a quench leaves more disorder than a real glass has, and the composition may really crystallise or unmix. VASP then calculated the cells in r²SCAN+rVV10 at one k-point, without spin. A learned potential proposes how the ions follow a strain or a field, and directions in which it slides are pinned. That can leave one cell's modulus a fifth too high. The moduli are Voigt's averages, an upper bound. Neighbours are counted within 1.32 times the cation's usual distance to its three nearest anions, and their means are over the cations. The mean bond length averages each kind of bond's median. The formation energy is from the elements' crystals and molecules, with no correction. The electrons' responses are plain r²SCAN's. The spectrum is of independent electrons on a finer mesh, with the empty bands raised by HSE06's shift. Tauc's line is fitted where α is 30,000 to 200,000 per cm, and no gap is given where it ends well below the cells' lowest transitions. The index is at 633 nm, from ε∞ in a finite field, with that spectrum's dispersion.", "check_against_measurements": {"summary": "Against measurements on dense films and bulk glasses of oxides and oxynitrides, this method's mean error, and its root-mean-square error in a change, were: density 1% low and 5% (45 cases); Young's modulus 18% low and 21% (29 cases); index 1% high and 3% (34 cases); dielectric constant κ 3% low and 37% (76 cases); Tauc gap 13% low and 23% (31 cases, and 1 with no value). Over amorphous materials of all sorts, they were 1% high and 2% for 50 bond lengths, and 1% high and 13% for 53 coordination numbers. No formation energy or thermal conductivity was compared.", "properties": {"density": {"bar": "met", "least_change_taken_as_resolved": "12%"}, "Young's modulus": {"bar": "missed, with an error in a change of 21% (23% among films), against a bar of 11% and 64% for predicting no change", "least_change_taken_as_resolved": "26%"}, "refractive index": {"bar": "missed, with an error in a change of 4.1% among films, against a bar of 3.5% and 19% for predicting no change", "least_change_taken_as_resolved": "7%"}, "dielectric constant κ": {"bar": "missed, with an error in a change of 37% (45% among films), against a bar of 15% and 90% for predicting no change", "least_change_taken_as_resolved": "57%"}, "Tauc gap": {"bar": "missed, with an error in a change of 23%, against a bar of 9% and 39% for predicting no change", "least_change_taken_as_resolved": "26%"}, "mean bond length": {"bar": "missed, with an error in a change of 2.7% among films, against a bar of 2% and 22% for predicting no change", "least_change_taken_as_resolved": "4%"}, "mean coordination number": {"bar": "missed, with an error in a change of 13% (15% among films), against a bar of 10% and 69% for predicting no change", "least_change_taken_as_resolved": "17%"}}}, "density_g_per_cm3": {"mean": 7.814, "standard_error": 0.167, "cells": 6}, "youngs_modulus_gpa": {"mean": 97.637, "standard_error": 5.813, "cells": 6}, "refractive_index": {"mean": 2.056, "standard_error": 0.031, "cells": 4}, "static_dielectric_constant": {"mean": 16.295, "standard_error": 1.385, "cells": 4}, "tauc_gap_ev": {"mean": 4.785, "standard_error": 0.068, "cells": 4}, "mean_coordination": {"mean": 5.766, "standard_error": 0.114, "cells": 6}, "mean_bond_length_angstrom": {"mean": 2.007, "standard_error": 0.012, "cells": 6}, "formation_energy_ev_per_atom": {"mean": -3.235, "standard_error": 0.007, "cells": 6}, "neighbours": {"Hf": {"O": {"number": 6.136, "median_distance_angstrom": 2.085}}, "O": {"Hf": {"number": 0.948, "median_distance_angstrom": 2.085}, "Ta": {"number": 1.536, "median_distance_angstrom": 1.958}}, "Ta": {"O": {"number": 5.559, "median_distance_angstrom": 1.958}}}, "spectrum": {"note": "Near and below the gap it includes the defect states that so fast a quench leaves.", "photon_energy_ev": [3.8, 4.3, 4.8, 5.3, 5.8, 6.3, 6.8, 7.3, 7.8], "epsilon_2": [0.0, 0.0, 0.047, 0.507, 1.766, 3.607, 4.696, 5.119, 4.897]}, "notes_on_the_results": {"remarks": ["HSE06's highest filled and lowest empty levels at Γ, which may be a defect's, lie 4.82, 4.95, 4.73, 4.61 eV apart in the cells. It puts the six levels on each side of the gap 1.06 eV further apart, on average, than r²SCAN does.", "Tauc's line is fitted to the cells' mean r²SCAN spectrum of independent electrons, raised by that much, where α is 30,000 to 200,000 cm⁻¹. α first reaches 10,000 cm⁻¹ at 4.95 eV and 100,000 cm⁻¹ at 5.55 eV.", "The cells' own indices are 2.064, 1.996, 2.138, 2.022, and those cells' mean density is 7.855 g/cm³."]}, "run_times": ["melt and quench on the learned potential PET-MAD-S 1.6, 3 runs (103 atoms): 5,179 to 5,511 s each on 4 vCPUs (AMD EPYC).", "r²SCAN+rVV10 relaxation in VASP, 6 runs (96 to 103 atoms): 617 to 3,666 s each on 16 vCPUs (AMD EPYC, Intel Xeon).", "r²SCAN response to a field in VASP, 4 runs (96 to 103 atoms): 1,430 to 2,999 s each on 16 vCPUs (AMD EPYC, Intel Xeon).", "r²SCAN+rVV10 force constants in VASP, 4 runs (96 to 103 atoms): 521 to 688 s each on 16 vCPUs (AMD EPYC, Intel Xeon).", "r²SCAN+rVV10 elastic constants in VASP, 6 runs (96 to 103 atoms): 756 to 1,536 s each on 16 vCPUs (AMD EPYC, Intel Xeon).", "HSE06 levels in VASP, 4 runs (96 to 103 atoms): 268 to 416 s each on 16 vCPUs (AMD EPYC, Intel Xeon).", "r²SCAN optical spectrum in VASP, 4 runs (96 to 103 atoms): 710 to 1,037 s each on 16 vCPUs (AMD EPYC, Intel Xeon).", "melt and quench on the learned potential PET-MAD-S 1.6 (with VASP's single points, to correct its pressure), 3 runs (96 to 103 atoms): 7,442 to 8,155 s each on 4 vCPUs (AMD EPYC).", "r²SCAN response to a field in VASP (again, by damped steps, as the Born charges had missed their sum rule) (96 atoms): 2,935 s on 16 vCPUs (AMD EPYC)."]}